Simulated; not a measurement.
{"formula": "AlAs", "space_group": "F-43m", "property": "the optical frequencies, with the atoms that move in each", "method": {"name": "lattice dynamics at Γ, starting from the crystal as relaxed in AM05", "program": "VASP 6.6.1", "run_in": "AM05", "as_run": ["VASP calculated the vibrations at Γ from displacements in AM05, for the relaxed crystal."], "in_general": "The harmonic frequencies at the zone centre of the primitive cell are calculated in the ground state's own method and magnetic order, for a metal or an insulator. They leave out the longitudinal shift, anharmonicity and the rest of the zone, so they can't show that a crystal is stable. Against 15 or more crystals' measurements, r²SCAN's and HSE06's highest frequency was typically 2 or 3% off, more if soft. Our DFT code gives the force constants, or VASP the forces on displaced atoms, from which our own scripts take them. The scripts impose the crystal's symmetry and the acoustic sum rule, and find the modes."}, "notes": ["VASP calculated the vibrations at Γ from displacements in AM05, for the relaxed crystal."], "values": {"lowest_optical_vibration_at_Γ_in_cm⁻¹": 351, "highest_vibration_at_Γ_without_the_longitudinal_shift_in_cm⁻¹": 351}, "structure": {"cell": {"a": 5.682}, "sites": [["Al", "4a", 0, 0, 0], ["As", "4c", 0.25, 0.25, 0.25]], "relaxed_in": "AM05", "starting_structure": "a measured one from the Crystallography Open Database"}, "notes_on_the_results": {"notes": ["Optical vibrations at Γ in cm⁻¹: 351 (×3). Its kinetic energy is 74% Al and 26% As. In a polar crystal these are the transverse frequencies.", "Each element's frequency in cm⁻¹, if one of its atoms moved in every primitive cell, all in step, with the other atoms held, as a root mean square over sites and directions: Al 301 and As 181. The root mean square of all the frequencies at Γ, with the three acoustic ones as zero, is 249 cm⁻¹."]}, "run_times": {"this_calculation": ["VASP, AM05 forces in one displaced cell for Γ phonons, 2 runs (2 atoms, 7×7×7 k-mesh): 22 s each on 16 vCPUs (AMD EPYC)."]}}